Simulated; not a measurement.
{"formula": "Cr2GaN", "space_group": "P6_3/mmc", "property": "surface energy and work function", "of": {"face": "(0 0 0 1)", "terminations": ["Cr, with N at 1.16 Å beneath it as cut", "Ga, with Cr at 2.07 Å beneath it as cut"]}, "method": {"name": "r²SCAN on a slab", "program": "dft", "known_error": "In our r²SCAN tests on four faces of Fe and Ni, work functions were 0.25 to 1.0 eV too low, and Fe's mean surface energy matched measurement; other magnets' are untested."}, "notes": ["The slab was started in the crystal's magnetic order, and no other was tried at the face.", "The surface stress is rough: in our test on one face of a metal, it went from 0.8 to 1.9 N/m with the mesh and the thickness.", "The moments are sizes, for each element's outermost atoms, however deep those lie. Each is within a sphere whose radius is about 0.4 of its atom's shortest bond, so a change in that bond at the face changes the value by that alone.", "The cut breaks 41.8 Cr–Ga (2.63 to 2.67 Å) bonds per nm², for the two new faces together.", "The slab's two sides differ, so its energy and stress are their means, and any pair of numbers is in the order of the terminations.", "The slab is bare and stoichiometric. A learned potential (PET-OMat) chose its cut and starting positions, from which r²SCAN relaxed it, with its middle held. A reconstruction may have been missed, and no other thickness was tried.", "The remaining notes are on the crystal's structure and ground state.", "r²SCAN can give a metal moments that are too large, or that the real one lacks, and can choose the wrong order."], "caution": "The crystal's structure or ground state is in some doubt; see the notes after the results.", "values": {"mean_surface_energy_J_per_m2": 1.98, "work_function_eV": [5.3, 4.58], "mean_tensile_surface_stress_averaged_over_directions_N_per_m": 2.2, "outer_atoms_move_out_from_slab_middle_A": [{"Cr": 0.03}, {"Ga": 0.16}], "moment_within_spheres_of_topmost_atoms_μB": [{"Cr": 2.76}, {"Cr": 2.5}], "their_moment_within_spheres_in_the_crystal_μB": [{"Cr": 2.2}, {"Cr": 2.2}]}, "structure": {"cell": {"a": 2.881, "c": 12.941}, "sites": [["Cr", "4f", "1/3", "2/3", 0.5898], ["Ga", "2c", "1/3", "2/3", 0.25], ["N", "2a", 0, 0, 0]], "relaxed_in": "r²SCAN", "starting_structure": "a calculated one from the Materials Project", "slab": {"atoms": 16, "thickness_A": 12.9, "surface_cell": {"a": 2.96, "b": 4.84, "gamma": 90.0}}}, "ground_state": {"method": "r²SCAN", "program": "dft", "energy_above_hull_meV_per_atom": 32, "magnetic_order": "antiferromagnetic"}, "notes_on_the_results": {"notes": ["Another cut of this face gives 2.08 J/m².", "The remaining notes are on the crystal's structure and ground state.", "In its magnetic order, a distortion strains the crystal by up to 3.0% and shifts atoms by up to 0.06 Å, which is averaged out in the structure that is given."]}, "run_times": {"this_property": ["The learned potential PET-OMat, first guess at the structure, which DFT may not use (16 atoms): 8 s on 4 vCPUs (AMD EPYC).", "The learned potential PET-OMat, screening and relaxations of candidate slabs, 4 runs: from 16 s (at most 121 atoms) to 3.4 min (at most 96 atoms, 9 faces) on 16 vCPUs (AMD EPYC), summing to 5.7 min.", "r²SCAN relaxation in a fixed cell, 4 runs (spin-polarised, cell with vacuum): from 51 s (16 atoms, 104 k-points, 7 steps) to 12 min (80 atoms, 21 k-points, 7 steps) on 16 vCPUs (AMD EPYC), summing to 18 min.", "r²SCAN single point, 7 runs (spin-polarised): from 38 s (16 atoms, 1,330 k-points) to 2.9 min (32 atoms, 114 k-points, cell with vacuum) on 16 vCPUs (AMD EPYC), summing to 10 min.", "r²SCAN single point (80 atoms, 50 k-points, spin-polarised, cell with vacuum): 8.1 min on 32 vCPUs (AMD EPYC).", "r²SCAN relaxation in a fixed cell (80 atoms, 21 k-points, spin-polarised, cell with vacuum, 7 steps): 6.0 min on 16 vCPUs (AMD EPYC).", "r²SCAN single point (80 atoms, 50 k-points, spin-polarised, cell with vacuum): 11 min on 16 vCPUs (AMD EPYC).", "Together these used 18 vCPU-hours.", "These runs were for 5 cuts of its faces together."]}}